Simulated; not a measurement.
{"film": "amorphous In–Ga oxide (In:Ga = 3:1)", "defect": "an oxygen vacancy", "series": "Oxygen vacancies in amorphous In–Ga oxide (In:Ga = 3:1), from site to site", "method": "Plane-wave PAW DFT in our DFT code, at the one k-point (¼, ¼, ¼) and at the film's own fixed lattice. r²SCAN found the structures, with the middle of a smooth cutoff at 330 eV in the searches and then at 540 eV. HSE06, DD-PBE0 and HISS are single points at those structures, at 510 eV. DD-PBE0 has 1/ε∞ = 0.255 of exact exchange, by the film's calculated ε∞, and HISS is a double range-separated hybrid. An even number of electrons was relaxed without spin, and then tested for a lower magnetic state in r²SCAN, but in the hybrids only at saddles with a narrow gap. \"HSE06, relaxed\" is no single point, but has each structure converged again in HSE06. At each charge DFT relaxed starting structures about the site, and for a full shell that stayed there a learned potential proposed more. The lowest form at the site was taken, which needn't be the lowest in the cell. Where hops were searched, it then settled, step by step, into any lower minimum that it reaches with its electrons kept, either over less than 0.2 eV or, if that minimum is no hop away, by a way no higher than its lowest hop. Values are for the settled form unless they say otherwise. A vacancy lies at that O site of the perfect film which is left over when all O are matched to those by the least movement, so it can move while trapped electrons stay on some of the same metals. An ionised one often settles at another site, and its main level then includes that move. Annealing, which wasn't done, would let an ionised one find lower sites and the glass close up further about it, and so raise its levels. A formation energy has the Fermi level at the conduction edge, counts O from ½O₂ and H from ½H₂ at rest, and has Kumagai and Oba's correction for a charge's images. A level (q/q′) is the Fermi level at which those charges tie. Levels are counted from the same method's conduction edge in the perfect cell, with its atoms at rest, so a negative one is in the gap and a positive one in the band. That edge is at Γ, from a 2×2×2 mesh. Electrons that spread over more than a quarter of the atoms are the band's, and give no value. Atoms' shares and charges, lengths and harmonic wavenumbers are r²SCAN's. A free energy adds the ideal gas and three modes for each atom that comes or goes, and no other change in the film's vibrations or edges. To see whether the glass itself had relaxed, each full shell's form was undone, with any missing O put back in the best of up to 25 holes. A form one hop away wasn't, and may include such a gain. It's the end of one of the lowest few hops, and others may end lower. In, Ga and Zn count as bonded to O within 2.65, 2.35 and 2.5 Å, and to H within 2.45, 2.2 and 2.25. A bond to O is broken or made if it passes that by 0.15 Å on both sides. Coordinates are in Å from the O, the vacant site, the H or the middle of two H.", "film's_making": "The film is modelled by 8 cubic, periodic and stoichiometric cells of 180 atoms, with no surface and no hydrogen of their own. A learned potential cooled each from a melt, at 10 K/ps from 1,900 to 700 K, at no pressure. r²SCAN relaxed the cells to zero pressure, though a cube keeps a shear stress of about 1 GPa, and aged them: it put a vacancy (neutral, and +2) or a proton at each O, or a hydride beside each metal atom, relaxed, undid that and relaxed again, and kept any form that was over 0.04 eV lower with no O–O or metal–metal bond. A wider search can still find lower ones. A sputtered or ALD film isn't made so, and its structure may differ.", "known_errors": "At 34 sites r²SCAN's search was repeated with twice the effort and another seed. Of their 60 forms, 49 kept their energy within 0.05 eV. Seven came out lower, by up to 0.4 eV (about 30% of r²SCAN's gap), and four higher, by up to 0.75. Forms in five compositions were relaxed again in cells eight times as large, in r²SCAN at the lower cutoff and with no new search. Some bare vacancies then gave their electrons to the band, and fell by 0.4 to 1.5 eV (30% of r²SCAN's gap or more), so the small cell can hold forms that a film wouldn't. They were all three neutral ones whose filled level lay within 0.3 eV of the conduction edge, three of 13 from there to 0.7, and seven of nine at +1 within 0.6, but none of 13 deeper forms. With electrons kept at the defect, 39 levels moved by 0.05 eV (root mean square; 4% of that gap), and 81 formation energies by 0.06, but 20 others, in which more than five atoms move over 0.5 Å, by 0.18 (15%). At the same structures, 16 r²SCAN levels differed in VASP by 0.04 eV, and 40 formation energies by 0.07 (root mean squares; 3 and 5% of the gap). From each method's conduction edge, 29 levels lay on average 0.57 eV higher in r²SCAN than in the RPA with G₀W₀'s edge, and 0.40 higher in HSE06 (19 and 14% of G₀W₀'s gap). DD-PBE0's and HISS's differed from the RPA's by 2 and 5% of it (root mean squares), though their gaps are 17% wider. Where the ionised vacancy barely stays at its site, how far it settles depends on the search. ", "lab_check": "We found no measured thermodynamic level or formation energy of this defect in an amorphous film, so those and their trends with composition are unchecked. In crystalline ZnO, each method makes the vacancy deep, with no stable +1 charge, as is observed. Its filled level's depth there was 32% (1.0 eV) less than its absorption peak's energy in HSE06, which misses our bar of 0.8 eV, and 9 to 11% less in DD-PBE0 and HISS. With no bar set, 53 neutral vacancies' filled levels in amorphous InGaZnO₄ were compared with the mean optical depths of states in two sorts of transistor, which were put down to vacancies only by comparison with DFT. On average HSE06's were 17 and 31% too shallow, DD-PBE0's 36 and 13% too deep, and HISS's within 15%. HSE06's gap of amorphous InGaZnO₄ is 21% under measured ones, and DD-PBE0's and HISS's are 8 to 9% over.", "cell": {"atoms": "In54 Ga18 O108", "side_Å": 13.25, "film's_density_g/cm³": 6.51}, "site": "cell 8, site 134 (In2Ga), an O that was chosen at random, apart from its cell's others", "that_O_in_the_perfect_film": {"its_metals_(and_how_many_O_each_has)": "Ga at 1.81 Å (4 O), In at 2.15 Å (6 O), In at 2.18 Å (5 O)", "Bader_charge_e": -1.3, "electron's_potential_energy_over_the_mean_at_O_eV": -0.2, "atoms_within_3.5_Å_xyz": "O 0.00 0.00 0.00; Ga 0.68 0.25 -1.66; In -0.81 -1.96 0.33; In -1.52 1.50 0.41; O -0.91 1.16 2.38; O 0.02 -1.83 2.25; In 1.65 -0.53 2.39; O -2.41 1.05 -1.39; O 2.32 -0.52 -1.87; O 0.30 1.84 -2.45; O -1.65 -2.06 -1.62; O 0.79 -2.92 -0.78; O -2.64 -1.21 1.41; O 0.01 -0.79 -3.18; O 0.86 3.11 0.98; O 3.18 -0.83 1.09"}, "cell's_gap_eV": {"r²SCAN": 1.32, "HSE06": 2.29, "DD-PBE0": 3.03, "HISS": 3.22, "HSE06, relaxed": 2.32}, "calculated_static_permittivity_in_the_correction": 15.0, "charges": [{"charge": "+2", "starting_structures": "29, of which 5 went to another place or bonding", "has_settled_at_another_O_site": {"its_metals_(and_how_many_O_each_has)": "In at 2.06 Å (5 O), In at 2.14 Å (5 O), In at 2.14 Å (5 O)", "Bader_charge_e": -1.28, "electron's_potential_energy_over_the_mean_at_O_eV": 0.3}, "from_the_chosen_site_Å": 2.97, "film's_change": {"furthest_move": "O by 2.42 Å", "move_over_0.5_Å": "2 O, 2 Ga and 2 In", "bonds_broken": "3 In–O and 2 Ga–O", "bonds_made": "3 In–O and 2 Ga–O"}, "atoms_within_3.5_Å_xyz": "O 1.92 -0.88 1.14; In -0.21 2.25 -1.02; In 1.24 0.85 2.08; O -0.48 -1.11 -2.45; O 0.47 2.54 0.91; O -2.65 -1.04 0.12; In -1.29 -2.33 -1.02; O -2.07 1.32 -1.46; O 2.53 0.86 -1.13; O -0.93 0.89 2.66; Ga 2.99 -0.71 -0.32; O 0.60 -3.09 -0.33; In 1.46 -0.06 -2.84; In -2.55 -0.34 2.28; O 2.40 -1.77 -1.83", "formation_energy_eV": {"r²SCAN": 2.29, "HSE06": 2.32, "DD-PBE0": 2.99, "HISS": 3.32, "HSE06, relaxed": 2.37}, "of_which_the_images'_correction_in_r²SCAN_eV": 0.28, "a_lower_form_one_hop_away": {"hop": "the vacancy moves", "barrier_in_r²SCAN_eV": 0.81, "formation_energy_eV": {"r²SCAN": 1.9, "HSE06": 2.02, "DD-PBE0": 2.68, "HISS": 3.03, "HSE06, relaxed": 2.04}}, "formation_energy_at_the_chosen_site,_before_it_settles_eV": {"r²SCAN": 4.12, "HSE06": 4.06, "DD-PBE0": 4.73, "HISS": 5.03, "HSE06, relaxed": 4.12}}, {"charge": "+1", "starting_structures": "5, of which 1 gave electrons to the conduction band", "trapped_electrons": {"of_the_highest_filled_level": "Ga with 3 O has 30% (and gains 0.54 e), In with 4 O has 5% (and gains 0.15 e)", "closest_of_those_metals": "Ga–In at 3.23 Å, against 3.27 in the perfect film"}, "film's_change": {"furthest_move": "O by 0.50 Å"}, "trapped_electrons'_Kohn–Sham_level_eV": {"r²SCAN": -0.68, "HSE06": -1.21, "DD-PBE0": -1.91, "HISS": -1.87, "HSE06, relaxed": -1.14}, "formation_energy_eV": {"r²SCAN": 4.11, "HSE06": 4.08, "DD-PBE0": 4.43, "HISS": 4.84, "HSE06, relaxed": 4.12}, "of_which_the_images'_correction_in_r²SCAN_eV": 0.09}, {"charge": "0", "starting_structures": "31", "trapped_electrons": {"of_the_highest_filled_level": "Ga with 3 O has 20% (and gains 0.67 e), In with 4 O has 14% (and gains 0.49 e)", "closest_of_those_metals": "Ga–In at 2.68 Å, against 3.33 in the perfect film"}, "film's_change": {"furthest_move": "In by 0.55 Å", "move_over_0.5_Å": "1 In", "bonds_broken": "1 In–O"}, "atoms_within_3.5_Å_xyz": "In -0.62 -1.46 0.21; Ga 0.56 0.20 -1.53; In -1.62 1.58 0.36; O -0.71 0.99 2.09; O 0.13 -1.78 2.18; O 2.26 -0.48 -1.82; O -2.42 1.01 -1.43; O 0.27 1.79 -2.39; O 0.79 -2.89 -0.75; O -1.67 -2.12 -1.55; O -2.51 -1.25 1.37; In 1.77 -0.54 2.62; O -0.02 -0.84 -3.15; O 0.90 3.14 0.94; O 3.13 -0.79 1.12", "trapped_electrons'_Kohn–Sham_level_eV": {"r²SCAN": -0.92, "HSE06": -1.54, "DD-PBE0": -2.25, "HISS": -2.19, "HSE06, relaxed": -1.58}, "formation_energy_eV": {"r²SCAN": 3.79, "HSE06": 3.47, "DD-PBE0": 3.49, "HISS": 3.8, "HSE06, relaxed": 3.47}, "a_lower_form_one_hop_away": {"hop": "the vacancy moves", "barrier_in_r²SCAN_eV": 1.03, "formation_energy_eV": {"r²SCAN": 3.56, "HSE06": 3.4, "DD-PBE0": 3.43, "HISS": 3.97, "HSE06, relaxed": 3.39}}}], "level_(+2/0)_from_the_conduction_edge_eV": {"r²SCAN": 0.75, "HSE06": 0.58, "DD-PBE0": 0.25, "HISS": 0.24, "HSE06, relaxed": 0.55}, "that_level_with_the_lower_forms_one_hop_away_eV": {"r²SCAN": 0.83, "HSE06": 0.69, "DD-PBE0": 0.38, "HISS": 0.47, "HSE06, relaxed": 0.68}, "stable_charge_at_the_conduction_edge,_before_any_hop": {"r²SCAN": "+2", "HSE06": "+2", "DD-PBE0": "+2", "HISS": "+2", "HSE06, relaxed": "+2"}, "those_methods_agree_on_it": true, "levels_with_every_charge_at_the_chosen_site_eV": {"(+2/0)": {"r²SCAN": -0.16, "HSE06": -0.29, "DD-PBE0": -0.62, "HISS": -0.61, "HSE06, relaxed": -0.33}, "(+2/+1)": {"r²SCAN": -0.01, "HSE06": 0.02, "DD-PBE0": -0.3, "HISS": -0.19, "HSE06, relaxed": 0.0}, "(+1/0)": {"r²SCAN": -0.32, "HSE06": -0.61, "DD-PBE0": -0.94, "HISS": -1.04, "HSE06, relaxed": -0.65}}, "correlation_energy_U_there,_the_second_electron's_level_less_the_first's_eV": {"r²SCAN": -0.31, "HSE06": -0.63, "DD-PBE0": -0.64, "HISS": -0.85, "HSE06, relaxed": -0.65}, "notes": ["At charge +2, the film doesn't go back once the defect is undone, but in r²SCAN stays 0.10 eV over where it began."], "note_on_the_runs": "A run of rough relaxations has up to four, with the time of all and the steps of the longest.", "run_times": ["rough r²SCAN relaxations of a search, in our DFT code, 26 runs (179 to 180 atoms): 46 to 1,216 s each on 8 vCPUs (AMD EPYC, Intel Xeon).", "relaxations with a learned potential, and not DFT, 2 runs (179 atoms): 8 to 12 s each on one shared H100.", "rough r²SCAN relaxations of a search, in our DFT code, 12 runs (179 to 180 atoms): 135 to 1,482 s each on 4 vCPUs (AMD EPYC, Intel Xeon).", "r²SCAN relaxation and single point, in our DFT code, 6 runs (179 to 180 atoms): 211 to 760 s each on 8 vCPUs (AMD EPYC, Intel Xeon).", "single points in HSE06, DD-PBE0, HISS, with the search for lower states, in our DFT code, 4 runs (179 to 180 atoms): 44 to 164 s each on one H100.", "HSE06 relaxation and single point, in our DFT code, 5 runs (179 to 180 atoms): 24 to 75 s each on one H100.", "single points in HSE06, DD-PBE0, HISS, with the search for lower states, in our DFT code (179 atoms): 939 s on 16 vCPUs (AMD EPYC).", "the molecule O₂ in each method, in our DFT code (2 atoms): 43 s on one H200.", "r²SCAN force constants by finite differences, in our DFT code (180 atoms): 325 s on 8 vCPUs (Intel Xeon).", "single points in r²SCAN, HSE06, DD-PBE0, HISS, with the search for lower states, in our DFT code (180 atoms): 147 s on one H100.", "single points in HSE06, with the search for lower states, in our DFT code (180 atoms): 44 s on one H100."]}